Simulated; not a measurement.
{"material": "RuAl(110) on TiSi(110) (FeB structure)", "family": "metal films on ceramics with which they would react", "design": {"metal": "RuAl(110)", "substrate": "TiSi(110)"}, "interface": "RuAl(110) on TiSi(110) (FeB structure)", "metal_structure": "caesium chloride", "model": "A clean film on a clean face, at 0 K. It is strained to a common cell with at least six of its atoms to a layer, and never to a smaller one or a multiple of that, even where the two lattices match, so it usually meets the face at many different sites. The work of adhesion is the work to part them, or twice the metal's surface energy if that is less. The contact angle follows from it by the Young–Dupré equation.", "method": "r²SCAN+rVV10 with PAW at 450 eV, in the DFT code. The learned potential PET-MAD searched for the face's reconstruction and the film's placing, and DFT relaxed the lowest that it found, with the ceramic's lower half held and the film's outer layers rigid. There is no dipole correction. Each material's crystal and surface energy, and an insulator's band edges, were calculated once beforehand, and aren't among this design's timed runs.", "check_against_measurements": {"summary": "This method failed its check. On 45 pairs that would react, changes in the work of adhesion were 1.3 J/m² from those of liquid drops, mostly read at second hand, where 0.45 was allowed and predicting none gives 0.94. Under half of the large changes had the right sign. The drops' works were divided by 0.78, for temperature. A real drop lies on the products of its reaction, while this film lies on the unreacted crystal. The angle was not scored, and the height and any barrier are unchecked.", "properties": {}}, "warnings": ["The film is perfectly ordered, and none of its elements is let gather at a face. Its contact angle is only formal."], "work_of_adhesion_J_per_m2": 3.6, "work_to_part_J_per_m2": 3.6, "work_to_part_before_sides_relax_J_per_m2": 4.31, "work_to_part_by_PET_MAD_J_per_m2": 3.25, "given_back_as_sides_relax_J_per_m2": {"film": 0.57, "ceramic": 0.14}, "contact_angle_degrees": 71, "metal_surface_energy_J_per_m2": 2.7, "ceramic_surface_energy_mean_of_both_faces_J_per_m2": 2.13, "first_layer_above_highest_ceramic_atom_angstrom": 1.83, "first_layer_to_nearest_ceramic_atom": {"Al–Ti": {"least_angstrom": 2.83, "mean_angstrom": 3.09, "film_atoms": 3, "film_atoms_near_the_least": 2, "near_means_within_angstrom": 0.35}, "Al–Si": {"least_angstrom": 2.45, "mean_angstrom": 2.59, "film_atoms": 3, "film_atoms_near_the_least": 2, "near_means_within_angstrom": 0.35}, "Ru–Ti": {"least_angstrom": 2.37, "mean_angstrom": 2.52, "film_atoms": 3, "film_atoms_near_the_least": 2, "near_means_within_angstrom": 0.35}, "Ru–Si": {"least_angstrom": 2.47, "mean_angstrom": 2.6, "film_atoms": 3, "film_atoms_near_the_least": 3, "near_means_within_angstrom": 0.35}}, "in_the_top_angstrom_of_a_cell_of_the_bare_face": "2 Ti and 2 Si", "area_angstrom2": 37.0, "film_principal_strains": [0.0196, -0.0339], "angle_as_laid_between_film_shortest_in_plane_bond_and_face_shortest_repeat_degrees": 0.0, "k_mesh": [5, 4, 1], "crystals": ["TiSi is indexed in Pnma, with a = 6.490 Å, b = 3.627 Å, c = 4.982 Å, as DFT relaxed it. It started from the Materials Project's entry mp-7092, which PET-MAD relaxed first.", "RuAl is indexed in Pm-3m, with a = 2.977 Å, as DFT relaxed it. It started from the Crystallography Open Database's entry 1527371, which PET-MAD relaxed first."], "structure_relaxed_by_PET_MAD": {"cell_angstrom": [[0.0, 4.982, 0.0], [-7.435, 0.0, 0.0], [0.0, 0.0, 27.64]], "elements": ["Ti", "Si", "Si", "Ti", "Ti", "Si", "Si", "Ti", "Ti", "Si", "Si", "Ti", "Ti", "Si", "Si", "Ti", "Ti", "Si", "Si", "Ti", "Ti", "Si", "Si", "Ti", "Al", "Al", "Al", "Ru", "Ru", "Ru", "Al", "Al", "Al", "Ru", "Ru", "Ru", "Al", "Al", "Al", "Ru", "Ru", "Ru", "Al", "Al", "Al", "Ru", "Ru", "Ru"], "positions_angstrom": [[-4.183, 0.537, 5.5], [-3.343, 3.033, 5.557], [-6.635, 0.743, 5.789], [-5.826, 3.125, 6.436], [-1.314, 1.878, 6.877], [-0.588, 4.31, 7.066], [-3.753, 1.825, 7.554], [-3.01, 4.371, 7.901], [-5.887, 0.645, 8.375], [-5.128, 3.234, 8.849], [-0.9, 0.722, 9.093], [-0.153, 3.131, 9.51], [-2.987, 1.864, 10.099], [-2.252, 4.322, 10.468], [-5.449, 1.744, 10.654], [-4.662, 4.358, 11.202], [-0.17, 0.701, 11.517], [-6.867, 3.214, 11.844], [-2.464, 0.751, 12.673], [-1.832, 3.209, 12.791], [-4.735, 1.854, 13.081], [-4.019, 4.22, 13.792], [-7.181, 1.986, 13.856], [-6.546, 4.489, 13.881], [-2.758, 4.488, 15.909], [-0.451, 5.992, 15.988], [-5.353, 7.773, 15.867], [-2.996, 7.057, 15.152], [-0.433, 3.486, 15.696], [-5.25, 5.308, 15.688], [-4.092, 6.108, 17.934], [-1.634, 7.736, 17.935], [-6.57, 4.409, 17.914], [-1.637, 5.251, 17.937], [-6.565, 6.903, 17.908], [-4.086, 3.602, 17.868], [-2.86, 4.422, 20.034], [-0.381, 6.083, 20.034], [-5.338, 7.743, 20.034], [-2.86, 6.913, 20.035], [-0.381, 3.592, 20.035], [-5.338, 5.252, 20.035], [-4.099, 6.083, 22.14], [-1.62, 7.743, 22.14], [-6.577, 4.422, 22.14], [-1.62, 5.252, 22.14], [-6.577, 6.913, 22.14], [-4.099, 3.592, 22.14]]}, "structure_relaxed_by_DFT": {"cell_angstrom": [[0.0, 4.982, 0.0], [-7.435, 0.0, 0.0], [0.0, 0.0, 27.64]], "elements": ["Ti", "Si", "Si", "Ti", "Ti", "Si", "Si", "Ti", "Ti", "Si", "Si", "Ti", "Ti", "Si", "Si", "Ti", "Ti", "Si", "Si", "Ti", "Ti", "Si", "Si", "Ti", "Al", "Al", "Al", "Ru", "Ru", "Ru", "Al", "Al", "Al", "Ru", "Ru", "Ru", "Al", "Al", "Al", "Ru", "Ru", "Ru", "Al", "Al", "Al", "Ru", "Ru", "Ru"], "positions_angstrom": [[-4.183, 0.537, 5.5], [-3.343, 3.033, 5.557], [-6.635, 0.743, 5.789], [-5.826, 3.125, 6.436], [-1.314, 1.878, 6.877], [-0.588, 4.31, 7.066], [-3.753, 1.825, 7.554], [-3.01, 4.371, 7.901], [-5.887, 0.645, 8.375], [-5.128, 3.234, 8.849], [-0.9, 0.722, 9.093], [-0.153, 3.131, 9.51], [-2.988, 1.874, 10.072], [-2.25, 4.322, 10.46], [-5.45, 1.748, 10.659], [-4.682, 4.346, 11.19], [-0.174, 0.689, 11.53], [-6.87, 3.201, 11.837], [-2.491, 0.732, 12.588], [-1.826, 3.189, 12.774], [-4.742, 1.844, 13.104], [-4.029, 4.217, 13.762], [-7.212, 1.963, 13.835], [-6.568, 4.47, 13.891], [-2.819, 4.486, 15.918], [-0.49, 5.957, 15.966], [-5.394, 7.768, 15.843], [-3.029, 7.059, 15.223], [-0.499, 3.454, 15.665], [-5.28, 5.303, 15.695], [-4.115, 6.089, 17.923], [-1.677, 7.712, 17.923], [-6.614, 4.382, 17.899], [-1.665, 5.222, 17.921], [-6.597, 6.876, 17.874], [-4.134, 3.586, 17.856], [-2.894, 4.403, 20.005], [-0.416, 6.064, 20.005], [-5.373, 7.724, 20.005], [-2.894, 6.894, 20.005], [-0.416, 3.573, 20.005], [-5.373, 5.234, 20.005], [-4.133, 6.064, 22.11], [-1.655, 7.724, 22.11], [-6.612, 4.403, 22.11], [-1.655, 5.234, 22.11], [-6.612, 6.894, 22.11], [-4.133, 3.573, 22.11]]}, "notes_on_the_results": {"warnings": ["By PET-MAD's energies of known phases, these two would react, by 0.12 eV an atom. This is their contact before any new phase has grown."]}, "run_times": ["search of a film's placings with PET-MAD (48 atoms): 49 s on 16 vCPUs (AMD EPYC).", "r²SCAN+rVV10 relaxation of a slab, 5 runs (24 to 48 atoms): 26 to 161 s each on 16 vCPUs (AMD EPYC, Intel Xeon)."]}